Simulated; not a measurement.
{"formula": "Ag4Au4Sb", "space_group": "I4/mmm", "property": "Mössbauer parameters", "of": {"nucleus": "121Sb"}, "method": {"name": "r²SCAN", "program": "dft", "known_error": "In our tests its isomer shifts missed 16 measured ones by 0.5 mm/s on average, and its quadrupole couplings missed 83 measured ones of various elements, three of them Sb's, by 10% in the median."}, "notes": ["The parameters are for atoms at rest. Velocities are for the γ ray of 37.13 keV. The coupling is eQVzz, for the ground level's tabulated quadrupole moment Q of −543 mb (Stone, IAEA, INDC(NDS)-0833, 2021).", "The isomer shift is against InSb, from the density at the nucleus by a straight line that is fitted to the measured shifts of 16 sites. In our tests that line put InSb itself at +0.47 mm/s, and not at zero. How well it ranks similar crystals hasn't been tested.", "Spin–orbit coupling is left out, which can move the gradients at and beside Au and Sb. In our tests it moved some heavy elements' by next to nothing, and Bi's in Bi₂Se₃ by over half."], "structure": {"cell": {"a": 8.724, "c": 4.312}, "sites": [["Ag", "8h", 0.3297, 0.3297, 0], ["Au", "8i", 0.3357, 0, 0], ["Sb", "2a", 0, 0, 0]], "relaxed_in": "r²SCAN", "starting_structure": "a calculated one from the Alexandria database"}, "values": {"sites": {"Sb": {"isomer_shift_mm_per_s": -1.92, "quadrupole_coupling_mm_per_s": 5.89, "Vzz_1e21_V_per_m2": -13.4, "asymmetry": 0, "Vzz_axis": "along c"}}}, "ground_state": {"method": "r²SCAN", "program": "dft", "energy_above_hull_meV_per_atom": 62, "magnetic_order": "none"}, "notes_on_the_results": {"notes": ["By Löwdin's projections, Sb's valence shell holds 1.84 s and 3.77 p electrons, of which the p orbital along the axis of Vzz holds 1.35 electrons, and the two across it 1.21 each on average. These counts move charge from anions to cations, so they compare only between sites with like neighbours, and to about 0.03 electron. In our tests an imbalance of under 0.2 electron followed the gradient poorly. In a few test crystals an s electron was worth about −19 mm/s of shift, and a p electron +1."]}, "run_times": {"this_property": ["r²SCAN single point with electric field gradients (9 atoms, 2,560 k-points): 14 s on 16 vCPUs (AMD EPYC).", "r²SCAN single point with electric field gradients (9 atoms, 1,215 k-points): 29 s on 4 vCPUs (AMD EPYC).", "r²SCAN single point (9 atoms, 648 k-points): 30 s on 4 vCPUs (AMD EPYC).", "Together these used 7.7 vCPU-minutes."]}}